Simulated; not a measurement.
{"formula": "GaAl4P5", "space_group": "Imm2", "property": "point defect", "of": {"defect": "Mg on Al's site", "site": ["Al", "4d", 0, 0.1998, 0.0002]}, "method": {"name": "HSE06 supercell at one k-point, with the atoms held where r²SCAN left them after a search in PBEsol, and corrected for its size", "program": "VASP 6.6.1, with our DFT code for the band gap and the permittivities, and pydefect 0.10.1 for the correction", "known_error": "Only two deep acceptors' levels were checked, which were 0.06 and 0.13 eV deeper than measured."}, "notes": ["Only the nearest neighbours are listed, so longer bonds may be left out.", "A shallow level's depth isn't the hybrid's own, since the model takes its mass and permittivity from the study in r²SCAN.", "The remaining notes are on the crystal's structure and ground state.", "The gap in r²SCAN is typically 20 to 30% too narrow, by our tests."], "caution": "Some of these results are doubtful; see the notes after them.", "structure": {"cell": {"a": 3.873, "b": 19.354, "c": 5.471}, "sites": [["Ga", "2a", 0, 0, 0], ["Al", "4d", 0, 0.1998, 0.0002], ["Al", "4d", 0, 0.4002, 0], ["P", "2b", 0, 0.5, 0.7497], ["P", "4d", 0, 0.0999, 0.7497], ["P", "4d", 0, 0.3, 0.7502]], "relaxed_in": "r²SCAN", "starting_structure": "a guess, made by putting other elements into another crystal's structure, and relaxing or resizing it with learned potentials"}, "values": {"host_band_gap_eV": 2.27, "stable_charges": [0, -1], "transition_levels": [{"charges": "0/-1", "above_valence_band_eV": 0.07, "below_conduction_band_eV": 2.2, "kind": "shallow acceptor"}]}, "ground_state": {"method": "r²SCAN", "program": "our DFT code", "energy_above_hull_meV_per_atom": 2, "magnetic_order": "none"}, "notes_on_the_results": {"notes": ["Charges from +1 to −1 were calculated, in a supercell of 50 atoms whose images lie 9.5 Å apart. There, at one mean-value k-point, away from Γ, VASP relaxed eight defect structures with PBEsol, and then, with r²SCAN, the best at each charge that the defect held. A relaxation stops, often at its first step in the second functional, once it is predicted to gain under 4 meV more in the first or 8 meV in the second, and that gain is counted. One that runs out of steps may have up to 50 meV left. The size correction (after Kumagai and Oba) uses a static permittivity of 9.9. Of two sites it is on the one that is lowest at a charge of −1, by 0.04 eV in PBEsol. Its other charges were started only there, and on another site its levels may differ.", "VASP then ran HSE06 on two of the defect's structures and on the perfect cell, with the atoms held. Those are the states that were stable in r²SCAN or might become so, and the hybrid hasn't tested any other charge. The valence-band top is the perfect cell's highest level, moved by r²SCAN's step from its k-point to the true top, and the gap of 2.3 eV is HSE06's by our DFT code.", "As the Fermi level rises through the gap, the defect's charge goes from 0 to −1. (0/−1) is shallow: no deeper state of its hole was found, and a hydrogen-like model with a calculated band mass of 0.53 free-electron masses binds it by roughly 0.074 eV. No positive state was found to be stable in the gap.", "Counting from the valence-band top, the study from r²SCAN's energies, in the same gap, has (0/−1) shallow, about 0.074 eV from the valence-band top by a hydrogen-like model.", "At a charge of −1, it has 4 P at 2.48 Å, where Al had 4 P at 2.37 Å.", "In HSE06 some of the charge is in a band at a charge of 0, so that state is left out.", "These further numbers aren't settled. A state at a charge of 0 isn't counted, since some of the charge is in a band. If it is counted, then by HSE06's own states, at 0 and −1, (0/−1) lies 0.31 eV above the valence-band top. The energy of so spread a hole depends on the cell. At its one k-point, the perfect crystal's highest filled level lies 0.10 eV below the valence-band top, and the hole gains up to 0.13 eV by exchange with itself."]}, "run_times": {"this_property": ["Our DFT code, r²SCAN single point (10 atoms, 48 k-points): 7 s on 4 vCPUs (AMD EPYC).", "Our DFT code, HSE06 single point with band energies (10 atoms, 64 k-points, bands at 2 k-points): 63 s on 16 vCPUs (AMD EPYC).", "Our DFT code, r²SCAN single point with band energies (10 atoms, 144 k-points, bands at 4 k-points): 11 s on 4 vCPUs (AMD EPYC).", "Our DFT code, r²SCAN DFPT Γ-point phonons, permittivity and Born charges with their ground state (10 atoms, 80 k-points, further k-points of its own for the field's response): 35 s on 16 vCPUs (AMD EPYC).", "pydefect, finite-size charge corrections, 9 runs: 2 to 3 s each on 4 vCPUs, summing to 20 s.", "Its runs, timed or not, include those on the perfect crystal, and the semilocal search for the defect's structures."]}}